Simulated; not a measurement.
{"property": "capture of carriers at a defect's level", "host": "Hf₀.₅Zr₀.₅O₂ in hafnia's polar orthorhombic form, with Hf and Zr in alternate (001) planes", "formula": "HfZrO4", "space_group": "Pc", "defect": "Ga on a site of Hf next to Mg on a site of Hf", "symbol": "Ga_Hf–Mg_Hf", "level": "(+1/0)", "series": ["Capture at the levels of Ga_Hf–Mg_Hf in Hf₀.₅Zr₀.₅O₂ in hafnia's polar orthorhombic form, with Hf and Zr in alternate (001) planes", "Capture at the (+1/0) level of Ga_Hf in Hf₀.₅Zr₀.₅O₂ in hafnia's polar orthorhombic form, with Hf and Zr in alternate (001) planes, alone and with a neighbouring defect", "Capture at the (+1/0) level of Mg_Hf in Hf₀.₅Zr₀.₅O₂ in hafnia's polar orthorhombic form, with Hf and Zr in alternate (001) planes, alone and with a neighbouring defect"], "method": "Every value is calculated by DFT, and not measured, in our plane-wave PAW DFT code. Each is under its method's name: the screened hybrid HSE06; DD-r²SCAN, which is r²SCAN with a share of 1/ε∞ = 0.205 of unscreened exact exchange; the middle-range hybrid HISS; or plain r²SCAN, whose gap is too narrow. The cell has 144 sites, on r²SCAN's lattice, with one mean-value k-point and smooth cutoffs centred on 510 eV (HSE06 and HISS) and 540 eV (DD-r²SCAN and r²SCAN). Each charge's start came from a search of many sites, shapes and spins in r²SCAN and HSE06, on an earlier build, or from further HSE06 relaxations that bettered it. HSE06 relaxed those starts. To find two states that a downhill path joins, one charge's structure is then given the other charge and relaxed. Each method relaxed both states at those spins, and followed each along the line through the minima, with closed shells kept unpolarised. Lower electronic states were searched for at both minima's structures, and not at the other points. The points take a looser SCF tolerance than the default, which moved a test's energy by under 0.2 meV. Where the carrier leaves its orbital on the defect, the difference of the two curves is extended as a straight line. Levels have Kumagai and Oba's correction (Phys. Rev. B 89, 195205), and count from that method's own band edges. The ions beyond the cell are added, as a second vibration that a point charge displaces, to the relaxation energies, Huang–Rhys factors, light, barriers and cross-sections. Cross-sections follow Alkauskas, Yan and Van de Walle (Phys. Rev. B 90, 075202), on each method's anharmonic curves. All take HSE06's electron–phonon coupling with the bands within 26 meV of the edge, uncorrected for the cell's charge, and a point charge's Sommerfeld factor at HSE06's harmonic mean mass. That analysis is by our own code. There is no spin–orbit coupling, dispersion term, vibrational entropy or narrowing of the gap by vibrations.", "lab_check": {"result": "This kind missed most of the marks that were set before it was compared with measurements. Only its levels passed. The figures are HSE06's, mostly for Si, Ge and GaN, and no gate oxide or silicon nitride was checked.", "levels": "Passed in HSE06 and DD-r²SCAN, and missed in the other two. 55 of 57 were found, and missed by 0.13 eV on average (10% of the gap), and by up to 0.67. DD-r²SCAN's missed by 0.13, HISS's by 0.18 and r²SCAN's by 0.28. Differences within a host missed by 0.14 eV, which is 90% of their mean size, though those over 0.2 eV had the right sign in 93% of pairs. The only three in oxides (Ga₂O₃ and ZnO) were all about 0.4 eV too shallow (34 to 71% of their depth). HSE06's gaps of GaN and AlN are 8% too narrow, and the other hybrids' 5 to 16% too wide. Oxides' gaps may be further off.", "relaxation_energies": "Missed. 20 were too large by 0.17 eV on average (53% of the measured mean), as an offset and not a factor, and the other hybrids' were larger still. In GaN about 0.07 eV of that comes from how the measured ones are defined. Changes within a host were good to 28%, and those over 0.1 eV had the right sign in 96% of pairs. Ten phonon energies were 37% too low, largely as they leave out the ions beyond the cell.", "light": "Missed. All 16 energies were too low, by 0.45 eV on average (17%; DD-r²SCAN's missed by 12% and HISS's by 11%) and by up to 1.3 in ZnO, though changes over 0.2 eV within a host all had the right sign. Ten widths in GaN were within 11% on average, but their order was unreliable.", "cross_sections": "Missed badly. 30 of 44 got a value. The 16 that release under three times their relaxation energy were off by a median factor of 10, and by up to 10⁵. The other 14 were off by a median factor of about 6,000, and by up to 10¹⁰ or more, nearly all too low, as were all 7 at attractive centres.", "barriers": "Missed. The cross-sections' own had a value for only 11, which missed by 0.02 eV on average, or as much as their size. Of the 16 classical barriers on the curves, 8 were under 0.1 eV, and the rest were 0.12 to 2.3 eV. So a high barrier or a small cross-section here doesn't show that the real capture is slow."}, "known_error": "A random sample, of 69 levels of 25 defects, was repeated in HSE06 in a cell about twice as large, at one k-point. In gaps over 2 eV the levels moved by 0.3% of the gap on average, the relaxation energies by 1.5% of their mean and the barriers by 5% of theirs. In narrower gaps those were 1.3%, 7% and 27%, the last mostly in a few cases. Cross-sections typically moved under twofold, but at worst by over 10⁵ (in Ge). By the later, fuller set of those repeats, about one in nine distances between the minima, and one in seven Huang–Rhys factors, moved by 10% or more. Searching 26 crossings in all coordinates changed their barriers by about 20% of their mean, and lowered 5 by over 0.1 eV. In a small cell, VASP's HSE06 repeated 172 sums of the two relaxation energies to 0.3% of their mean in the wider gaps, and to 0.5% in the narrower. In one more it ended in another electronic state, and was 55% higher. A barrier that rests on an extended curve is rough. Searching 61 defects again, with three times the random moves, found a lower state at 7 of their 183 stable charges (4%).", "definitions": "Q is the mass-weighted distance along the straight line from the higher charge's minimum (x = 0) to the lower's (x = 1). A charge's relaxation energy is its energy at the other's structure above its own minimum. Its phonon energy is from the cell's curvature along Q about that minimum, and its Huang–Rhys factor counts the phonons in its relaxation. A barrier on the curves is the least classical energy at which the two states meet, with the carrier at its band's edge. Tunnelling or a crossing off the line can make a real activation energy far lower, and a repulsive centre's field adds to it. Marcus's is (released − λ)²/4λ, for the mean relaxation energy λ, where the two are within twofold. A capture is inverted if it releases more than the final charge's relaxation energy. Light's energies are vertical ones, between the level and that band's edge. They're given where they lie in the gap and both charges keep the carrier on the defect, and don't show that it glows. A width is at half height, for a Gaussian. It takes one vibration along the line for all those in the cell, and so is narrower than they would give wherever soft and stiff ones both take part. A cross-section is for direct capture by many phonons alone, into one final structure, and is the coefficient over √(3kT/m), with the density-of-states mass. It leaves out capture through excited or hydrogen-like states, other vibrations, Auger capture and light, so a real one can be far larger. The carrier is taken to be in its band, though many oxides trap holes by themselves. A host's atom between the sites, with an empty site beside it, has sometimes just swung aside by about 1 Å, with its bonds whole. A small v is a vacancy.", "notes_with_values_in_HSE06_unless_they_name_another_method": ["In this host HSE06 traps a hole with no defect, about 0.35 eV from its band's edge. So a defect binds one only by as much as its level is deeper than that.", "Some of these results are doubtful; see the notes after them."], "band_gap_eV": {"HSE06": 5.62, "DD-r²SCAN": 6.33, "HISS": 6.49, "r²SCAN": 4.47}, "level_above_valence_band_eV": {"HSE06": 1.52, "DD-r²SCAN": 1.67, "HISS": 2.06, "r²SCAN": 0.45}, "distance_between_the_minima_u½Å": {"HSE06": 3.7, "DD-r²SCAN": 3.89, "HISS": 4.11, "r²SCAN": 3.79}, "longest_move_of_an_atom_Å": {"HSE06": 0.56, "DD-r²SCAN": 0.6, "HISS": 0.65, "r²SCAN": 0.58}, "part_of_each_relaxation_energy_from_ions_beyond_the_cell_eV": 0.29, "states": [{"charge": 1, "net_spin_μB": 0, "structure_in_HSE06": "One O lies between the sites, with 1 O at 1.46 Å, 1 Mg at 1.97 Å and 1 Zr at 2.27 Å. One O lies between the sites, with 1 O at 1.45 Å, 2 Zr at 2.12 to 2.19 Å and 1 Hf at 2.58 Å. One Mg lies 0.48 Å from a 7-fold site of Hf, with 6 O at 1.97 to 2.45 Å. One Ga lies on a 7-fold site of Hf, with 5 O at 1.89 to 2.37 Å. A 3-fold site of O is empty, 1.07 Å from the O, 4.06 Å from the O and 2.38 Å from the Mg. A 3-fold site of O is empty, 2.59 Å from the O, 1.15 Å from the O and 2.46 Å from the Mg. The two empty sites are 2.97 Å apart.", "relaxation_is_a_rough_one_from_an_extended_curve_in": "HSE06 and DD-r²SCAN", "relaxation_energy_eV": {"HSE06": 2.62, "DD-r²SCAN": 2.63, "HISS": 3.29, "r²SCAN": 1.28}, "phonon_energy_meV": {"HSE06": 76, "DD-r²SCAN": 74, "HISS": 81, "r²SCAN": 69}, "Huang_Rhys_factor": {"HSE06": 34.0, "DD-r²SCAN": 35.0, "HISS": 41.0, "r²SCAN": 18.0}}, {"charge": 0, "net_spin_μB": 1, "structure_in_HSE06": "One O lies between the sites, with 1 O at 1.46 Å, 1 Mg at 1.97 Å and 1 Zr at 2.26 Å. One Mg lies 0.45 Å from a 7-fold site of Hf, with 6 O at 1.96 to 2.44 Å. One Ga lies on a 7-fold site of Hf, with 5 O at 1.89 to 2.39 Å. A 3-fold site of O is empty, 1.06 Å from the O, 2.37 Å from the Mg and 2.27 Å from the Ga. Of the host's other atoms, these have drawn together: O–Hf from 3.44 to 2.80 Å.", "relaxation_energy_eV": {"HSE06": 3.92, "DD-r²SCAN": 4.11, "HISS": 4.34, "r²SCAN": 3.7}, "phonon_energy_meV": {"HSE06": 34, "DD-r²SCAN": 33, "HISS": 32, "r²SCAN": 31}, "Huang_Rhys_factor": {"HSE06": 110.0, "DD-r²SCAN": 120.0, "HISS": 130.0, "r²SCAN": 110.0}}], "electron_capture": {"reaction": "Ga_Hf–Mg_Hf(+1) + e⁻ → Ga_Hf–Mg_Hf(0)", "centre": "attractive", "energy_released_eV": {"HSE06": 4.1, "DD-r²SCAN": 4.66, "HISS": 4.43, "r²SCAN": 4.01}, "barrier_rests_on_an_extended_curve_in": "HSE06, DD-r²SCAN, HISS and r²SCAN", "barrier_on_the_curves_eV": {"HSE06": 0.0, "DD-r²SCAN": 0.02, "HISS": 0.0, "r²SCAN": "0.0 to 0.2, by where the extension begins"}, "Marcus's_barrier_eV": {"HSE06": 0.05, "DD-r²SCAN": 0.12, "HISS": 0.02}, "emitted_light_eV": {"HSE06": 0.18, "DD-r²SCAN": 0.55, "HISS": 0.09, "r²SCAN": 0.31}, "no_cross_section": "No usable electron–phonon coupling was obtained."}, "hole_capture": {"reaction": "Ga_Hf–Mg_Hf(0) + h⁺ → Ga_Hf–Mg_Hf(+1)", "centre": "neutral", "energy_released_eV": {"HSE06": 1.52, "DD-r²SCAN": 1.67, "HISS": 2.06, "r²SCAN": 0.45}, "Marcus's_barrier_eV": {"HSE06": 0.23, "DD-r²SCAN": 0.22, "HISS": 0.2}, "absorbed_light_that_frees_the_carrier_eV": {"HSE06": 5.43, "DD-r²SCAN": 5.78, "HISS": 6.4, "r²SCAN": 4.15}, "doubts_on_the_cross_section": "The coupling was taken at a minimum beyond the stretch over which the curves follow one orbital, so it may be another orbital's.", "direct_multiphonon_cross_section_at_300_K_cm²": {"HSE06": 5e-18, "DD-r²SCAN": 2.1e-17, "HISS": 4.4e-18, "r²SCAN": 7.5e-22}, "its_range_among_the_hybrids_in_decades": 0.7, "in_HSE06": {"coupling_eV_per_u½Å": 0.033, "coupling_taken_at": "Ga_Hf–Mg_Hf(+1)", "Sommerfeld_factor_at_300_K": 1.0, "coefficient_at_300_K_cm³_per_s": 3.7e-11, "cross_section_cm²": {"150 K": 1.1e-19, "450 K": 3.7e-17}, "its_activation_energy_near_300_K_eV": 0.14}}, "agreement_between_methods": {"the_level_lies": {"in the gap's lower half": "HSE06, DD-r²SCAN, HISS and r²SCAN"}, "the_lower_barrier_on_the_curves_is": {"the electron's": "HSE06, DD-r²SCAN and HISS"}, "the_electron's_capture_is": {"inverted": "HSE06, DD-r²SCAN, HISS and r²SCAN"}, "the_hole's_capture_is": {"not inverted": "HSE06, DD-r²SCAN, HISS and r²SCAN"}, "range_of_λ_among_the_hybrids_as_percent_of_its_mean": 16}, "atoms_in_HSE06": {"orbital_that_takes_the_carrier": "By Löwdin's projections at x = 0.4 and one k-point, which can make like atoms differ, it has 45% on O2 (mostly p) and 40% on O3 (mostly p), and 2% on the half of the atoms that is furthest from the defect.", "bonds_and_near_distances_that_change_most_Å_from_+1_to_0": ["O2–O3 1.445 → 2.217", "O2–Hf1 2.577 → 2.796", "O3–Hf2 2.254 → 2.087", "O3–Hf1 2.249 → 2.149", "Zr1–O13 2.118 → 2.213", "O2–Zr2 2.189 → 2.095"], "columns": "atom | place at x = 0, in Å from the defect's middle | move to x = 1, in Å | moments at x = 0 and 1, in μB | Bader charges likewise", "nearest_atoms": ["O1 | 0.51 0.16 -1.28 | -0.01 0.01 -0.01 | 0.00 0.01 | -0.76 -0.76", "O2 | 1.19 -0.14 2.35 | -0.28 -0.16 -0.46 | 0.00 0.61 | -0.71 -0.96", "Mg1 | 0.28 -1.68 -0.64 | 0.01 0.02 0.03 | 0.00 0.01 | 1.76 1.76", "Ga1 | -2.35 1.42 -0.40 | -0.03 0.01 -0.01 | 0.00 0.00 | 2.01 2.01", "O3 | 2.00 -0.11 3.55 | 0.12 -0.07 0.20 | 0.00 0.31 | -0.76 -1.19", "O4 | 1.95 -0.05 -1.39 | 0.00 0.01 0.01 | 0.00 0.00 | -0.80 -0.80", "O5 | -3.03 -0.13 -1.25 | -0.02 0.00 -0.01 | 0.00 0.00 | -1.36 -1.37", "O6 | -3.60 2.43 0.61 | -0.01 0.01 0.01 | 0.00 0.00 | -1.36 -1.37", "O7 | -1.27 2.43 -1.68 | -0.01 0.00 -0.01 | 0.00 0.00 | -1.38 -1.38", "O8 | -1.01 -2.26 0.73 | -0.02 0.00 -0.01 | 0.00 0.01 | -1.43 -1.42", "O9 | -1.53 0.45 1.14 | -0.09 0.03 -0.01 | 0.00 0.02 | -1.36 -1.35", "O10 | 1.50 -2.66 -1.91 | 0.00 0.02 0.01 | 0.00 0.00 | -1.43 -1.44", "O11 | 1.65 -2.48 0.68 | -0.01 -0.06 0.01 | 0.00 0.01 | -1.42 -1.42", "O12 | -1.27 -2.29 -1.87 | 0.00 0.01 0.00 | 0.00 0.00 | -1.42 -1.42", "Zr1 | 2.86 -1.37 1.91 | -0.11 0.08 0.06 | 0.00 0.00 | 2.71 2.73", "Zr2 | -0.06 1.63 2.09 | 0.04 -0.06 -0.04 | 0.00 0.01 | 2.73 2.73", "Hf1 | 0.32 -1.26 4.50 | 0.06 0.04 -0.03 | 0.00 0.00 | 2.79 2.79", "Hf2 | 3.05 1.61 4.55 | -0.03 -0.09 -0.02 | 0.00 0.01 | 2.78 2.78", "O13 | 4.33 -2.29 0.69 | -0.04 0.04 0.01 | 0.00 0.00 | -1.38 -1.39"]}, "curves_in_HSE06": {"columns": "x | Q in u½Å | the cell's energy in eV above its own minimum, of Ga_Hf–Mg_Hf(+1) | of Ga_Hf–Mg_Hf(0). Brackets mark a point that the curve leaves out, as one charge's electrons are changing their state there or before it, and a dash one that wasn't obtained.", "points": ["-0.41 | -1.51 | 2.664 | –", "-0.32 | -1.19 | 1.450 | –", "-0.23 | -0.85 | 0.631 | –", "-0.16 | -0.58 | 0.261 | (4.247)", "0.00 | 0.00 | 0.000 | (3.633)", "0.20 | 0.74 | 0.266 | 2.187", "0.40 | 1.48 | 0.822 | 1.048", "0.60 | 2.22 | 1.412 | 0.396", "0.80 | 2.96 | 1.868 | 0.086", "1.00 | 3.70 | (2.158) | 0.000", "1.25 | 4.62 | (2.398) | 0.102", "1.62 | 5.98 | (2.766) | 0.557", "2.01 | 7.44 | – | 1.321", "2.47 | 9.15 | – | 2.811"]}, "host_crystal": {"primitive_cell_Å": ["0.0000 5.0511 0.0000", "-0.0077 0.0000 5.0781", "5.2654 0.0000 -0.0080"], "supercell_matrix": [[-2, 1, -1], [1, -2, -1], [-1, -2, 1]], "nearest_image_Å": 12.5, "means_over_directions_in_r²SCAN": {"optical_permittivity": 4.88, "static_permittivity": 23.6, "mean_longitudinal_optical_phonon_meV": 83}, "masses_of_one_band_and_valley_in_HSE06": {"electron": {"density_of_states": 1.8, "harmonic_mean": 1.8}, "hole": {"density_of_states": 2.5, "harmonic_mean": 1.7}}}, "notes_on_the_results": {"notes_with_values_in_HSE06_unless_they_name_another_method": ["At the other charge's structure Ga_Hf–Mg_Hf(+1) has a lower electronic state than the one whose values are given: by 0.90 eV in HISS (net spin 2 μB) and 0.37 eV in r²SCAN (net spin 2 μB).", "Ga_Hf–Mg_Hf(0) is never the lowest charge (a negative U), by at least 0.33 eV: +1 and -1 are equal at 1.19 eV from the valence band's edge.", "In HSE06, DD-r²SCAN, HISS and r²SCAN the carrier changes its orbital on the defect between the minima. The curves keep to one orbital, so barriers beyond that change are less sure.", "In DD-r²SCAN and HISS an atom moves by over 0.6 Å, so one straight vibration describes the change only roughly.", "In r²SCAN the relaxation energy of Ga_Hf–Mg_Hf(+1) is from a calculated point that the curves leave out, where the carrier has partly spread. The extended curve passes above it, at 1.98 eV, since the spreading lowers that point and the extension can overshoot."]}, "run_times": ["HSE06 relaxation and search for lower electronic states in our DFT code, 3 runs (144 atoms): 26 to 39 s each on one H100.", "HSE06 in our DFT code: both charges' relaxations, the points of both curves, and the searches for lower electronic states (144 atoms): 260 s on one H100.", "HSE06 relaxation of the perfect supercell, and band edges in the primitive cell, in our DFT code (144 atoms): 24 s on one H200.", "HSE06 electron–phonon couplings with the band edges in our DFT code (144 atoms): 68 s on one H100.", "DD-r²SCAN in our DFT code: both charges' relaxations, the points of both curves, and the searches for lower electronic states (144 atoms): 334 s on one H100.", "DD-r²SCAN relaxation of the perfect supercell, and band edges in the primitive cell, in our DFT code (144 atoms): 24 s on one H200.", "HISS in our DFT code: both charges' relaxations, the points of both curves, and the searches for lower electronic states (144 atoms): 393 s on one H100.", "HISS relaxation of the perfect supercell, and band edges in the primitive cell, in our DFT code (144 atoms): 34 s on one H200.", "r²SCAN in our DFT code: both charges' relaxations, the points of both curves, and the searches for lower electronic states (144 atoms): 1,390 s on 32 vCPUs (AMD EPYC 9755).", "r²SCAN relaxation of the perfect supercell, and band edges in the primitive cell, in our DFT code (144 atoms): 17 s on 32 vCPUs (AMD EPYC)."]}